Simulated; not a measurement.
{"material": "amorphous MgSiO₃ on monolayer WSe₂", "family": "amorphous insulators on monolayer channels", "design": {"channel": "WSe2", "host": "Mg", "guest": "Si", "share": 0.5, "nitrogen": 0}, "what": "one periodic stack of amorphous MgSiO₃ and monolayer WSe₂, with two interfaces", "formula": "Mg29W12H8O91Se24Si29", "method": "A stack is periodic, with one perfect trigonal prismatic sheet of 12 formula units between the two faces of a film of the insulator. The film was melted and quenched alone by the learned potential PET-MAD, with every mass set to 25 u, and four hydrogens on each face, which extra anions balance (two H₂O in an oxide). Restraints kept it within 21 Å, the anions apart, and each hydrogen on an anion near its face. That potential, with D3's dispersion, laid the sheet on the film and set the stack's height. Then r²SCAN+rVV10 relaxed its atoms for up to about eight steps at Γ, and r²SCAN at one other k-point lined up the sheet and the film's middle by the potentials at their atoms. The insulator's edges are medians over 6 cells of the glass alone, which PET-MAD quenched and r²SCAN relaxed. They are from PBE0 with 1/ε∞ of exact exchange, in one snapshot of PET-MAD's zero-point and 300 K vibrations. The sheet is cut from the 2H crystal, as r²SCAN+rVV10 relaxes that. Its edges are the free sheet's in HSE06, each moved as spin–orbit coupling moves r²SCAN's. The code is our DFT code, but for the crystal, the spin–orbit shifts and the glass's ε∞, which are VASP's.", "check_against_measurements": {"summary": "This method failed its check, against 20 barriers for holes by photoemission on MoS₂ and WS₂ of one or more layers. A change of insulator was 1.31 eV off (root mean square), where 0.5 was allowed and predicting no change gives 1.28. The values were 1.0 eV off, and the worst, one each of TiO₂ and ZnO, 2.5 eV. Three changes of channel on silica were 0.95 eV off, against 0.57. Six conduction edges by internal photoemission were from 0.4 eV too low to 1.4 eV too high. These figures are from before hydrogen was tethered to the anions in the melt. The channel's gap, which the barrier for electrons subtracts, is unchecked, as are the density, the permittivity and the bonds.", "properties": {}}, "caveats": ["The barriers rest on the dipoles of the film's faces, which the potential and the assumed amount of hydrogen set, and the standard errors leave that out. The potential feels no long-range field, and nothing keeps a film unpolarised. So a stack's barriers are for the film's middle, between faces whose own can differ by 2 eV. An insulator that is grown on a sheet may meet it quite differently, and its screening of the sheet's gap isn't included.", "A stack has a gap if r²SCAN gives it over 0.3 eV at its one k-point. The others are averaged in, and the mean is unsound if they are the majority.", "By our own rule, a cell is partly crystallised if its cations' strongest Bragg peak is over half a perfect crystal's. Glassy ones have 0.15 to 0.4 of it, and some lie between.", "The hybrid's gaps of these glasses can miss those of real films by about 2 eV either way. Silica's is 9.9 eV against a measured 8.9 (Afanas'ev and Stesmans, 2000).", "The quick quench leaves defects in some films, such as molecules of water, or silicon with under four anions."], "against_photoemission": "This very pair wasn't compared. In the check's SiO₂ on multilayer WSe₂, the insulator's conduction edge over the channel's valence edge is 0.41 eV below one group's measured value. This design may miss by another amount.", "this_stack": {"electron_barrier_ev": 1.896, "hole_barrier_ev": 4.202, "r2scan_gap_at_one_k_point_ev": 2.279}, "mean_of_all_stacks": {"electron_barrier_ev": 2.316, "hole_barrier_ev": 3.781, "percent_with_a_gap": 100.0}, "partly_crystallised": false, "strongest_bragg_peak_of_the_cations": 0.117, "closest_pair_across_without_hydrogen": {"atoms": "Se–O", "angstrom": 3.06}, "hydrogens_on_no_anion": 0, "oxygens_with_two_or_more_hydrogens": 1, "silicons_with_under_four_anions": 0, "quench_ps": 14.1, "structure_from_learned_potential": {"lattice_angstrom": [[11.424, 0.0, 0.0], [-5.712, 9.894, 0.0], [0.0, 0.0, 25.528]], "sites_fractional": [["W", 0.1452, 0.6798, 0.0613], ["Se", 0.8112, 0.3454, 0.9974], ["Se", 0.8114, 0.3459, 0.1263], ["W", 0.3113, 0.013, 0.0609], ["Se", 0.9789, 0.681, 0.9967], ["Se", 0.9796, 0.6811, 0.1267], ["W", 0.145, 0.1797, 0.0611], ["Se", 0.8121, 0.8461, 0.9956], ["Se", 0.8118, 0.8467, 0.1263], ["W", 0.3128, 0.5132, 0.0614], ["Se", 0.9786, 0.18, 0.9959], ["Se", 0.9784, 0.1789, 0.1263], ["W", 0.4789, 0.8457, 0.0604], ["Se", 0.1458, 0.5128, 0.9968], ["Se", 0.1458, 0.5134, 0.1266], ["W", 0.479, 0.347, 0.0612], ["Se", 0.145, 0.0135, 0.9959], ["Se", 0.1452, 0.0139, 0.1258], ["W", 0.6454, 0.6799, 0.0612], ["Se", 0.3124, 0.3465, 0.9961], ["Se", 0.3121, 0.3462, 0.1266], ["W", 0.8116, 0.0126, 0.0607], ["Se", 0.4789, 0.6788, 0.9955], ["Se", 0.479, 0.6802, 0.1263], ["W", 0.6441, 0.1783, 0.0612], ["Se", 0.3116, 0.8465, 0.9959], ["Se", 0.3129, 0.846, 0.1254], ["W", 0.8126, 0.5144, 0.0617], ["Se", 0.4785, 0.1798, 0.9959], ["Se", 0.4776, 0.1791, 0.1258], ["W", 0.9787, 0.8472, 0.0612], ["Se", 0.6467, 0.5136, 0.9965], ["Se", 0.6453, 0.5134, 0.1265], ["W", 0.9792, 0.3461, 0.0617], ["Se", 0.6454, 0.0129, 0.9955], ["Se", 0.6441, 0.0118, 0.1255], ["O", 0.6091, 0.218, 0.8498], ["O", 0.2148, 0.5276, 0.4974], ["Si", 0.8283, 0.0466, 0.828], ["Mg", 0.999, 0.2128, 0.3868], ["O", 0.4169, 0.9615, 0.8619], ["O", 0.873, 0.2984, 0.3789], ["Mg", 0.4188, 0.4735, 0.3643], ["Mg", 0.2018, 0.6837, 0.5409], ["Mg", 0.7221, 0.64, 0.7911], ["Mg", 0.1219, 0.6815, 0.6435], ["Si", 0.2622, 0.2176, 0.7891], ["O", 0.7459, 0.7715, 0.4218], ["O", 0.5905, 0.3127, 0.3512], ["Mg", 0.0034, 0.8153, 0.7098], ["O", 0.1393, 0.0783, 0.2776], ["O", 0.8438, 0.043, 0.7653], ["O", 0.6157, 0.9099, 0.7006], ["O", 0.8169, 0.2657, 0.2637], ["O", 0.5161, 0.0532, 0.7692], ["O", 0.7448, 0.9309, 0.4963], ["O", 0.9594, 0.5173, 0.9008], ["Mg", 0.6599, 0.1842, 0.536], ["O", 0.2032, 0.2684, 0.8373], ["Si", 0.8803, 0.3313, 0.4408], ["O", 0.2558, 0.6399, 0.608], ["O", 0.7418, 0.5027, 0.4239], ["O", 0.0032, 0.3695, 0.5552], ["Si", 0.4026, 0.9205, 0.4517], ["Si", 0.2252, 0.5859, 0.3357], ["Mg", 0.7049, 0.0896, 0.4004], ["O", 0.4288, 0.3693, 0.4245], ["O", 0.6679, 0.7076, 0.8514], ["Si", 0.7712, 0.3479, 0.6806], ["O", 0.1469, 0.2705, 0.53], ["O", 0.3777, 0.908, 0.6737], ["O", 0.6962, 0.616, 0.6167], ["O", 0.6998, 0.063, 0.5706], ["Si", 0.3097, 0.008, 0.5331], ["O", 0.1373, 0.8611, 0.6478], ["O", 0.9148, 0.6842, 0.4945], ["O", 0.2319, 0.8347, 0.7891], ["O", 0.8309, 0.3352, 0.7363], ["Mg", 0.0189, 0.9099, 0.8277], ["O", 0.9832, 0.9578, 0.4719], ["O", 0.8972, 0.9985, 0.5804], ["O", 0.9061, 0.3948, 0.6417], ["O", 0.45, 0.0331, 0.5008], ["Mg", 0.5739, 0.0492, 0.6946], ["O", 0.9553, 0.165, 0.3092], ["O", 0.643, 0.6014, 0.5231], ["Si", 0.6917, 0.4706, 0.3625], ["Si", 0.5654, 0.3279, 0.8311], ["O", 0.3226, 0.0989, 0.6901], ["Si", 0.8066, 0.1194, 0.2845], ["Mg", 0.7506, 0.8714, 0.717], ["O", 0.2671, 0.907, 0.4261], ["O", 0.8565, 0.8144, 0.3292], ["Si", 0.6452, 0.5376, 0.6762], ["O", 0.0032, 0.708, 0.4014], ["Mg", 0.5571, 0.5376, 0.4572], ["O", 0.3645, 0.0931, 0.3171], ["O", 0.777, 0.0179, 0.2353], ["O", 0.918, 0.9115, 0.6782], ["O", 0.9471, 0.1593, 0.6619], ["Si", 0.7406, 0.9533, 0.5593], ["Si", 0.0928, 0.5604, 0.8655], ["O", 0.2454, 0.0873, 0.502], ["O", 0.6773, 0.026, 0.843], ["O", 0.5338, 0.3989, 0.8811], ["O", 0.127, 0.1222, 0.6179], ["Mg", 0.3384, 0.0403, 0.7605], ["O", 0.137, 0.4471, 0.8662], ["Si", 0.836, 0.923, 0.4498], ["O", 0.6793, 0.0531, 0.3233], ["Mg", 0.5164, 0.8751, 0.3368], ["Mg", 0.1956, 0.7805, 0.3683], ["Mg", 0.0754, 0.2792, 0.6085], ["O", 0.1326, 0.8601, 0.3152], ["O", 0.4173, 0.6168, 0.68], ["Si", 0.5596, 0.0627, 0.8297], ["Mg", 0.0856, 0.8577, 0.4677], ["Mg", 0.9188, 0.2207, 0.7304], ["O", 0.2143, 0.6087, 0.4017], ["O", 0.2704, 0.6455, 0.7473], ["O", 0.2271, 0.4067, 0.645], ["O", 0.6294, 0.5721, 0.3553], ["O", 0.0097, 0.3064, 0.4554], ["Si", 0.3172, 0.6263, 0.4492], ["Si", 0.9721, 0.0396, 0.6408], ["O", 0.3554, 0.052, 0.5926], ["O", 0.6442, 0.218, 0.6589], ["O", 0.7621, 0.49, 0.6878], ["Mg", 0.8701, 0.519, 0.7645], ["Si", 0.1575, 0.6813, 0.7624], ["O", 0.8191, 0.5208, 0.324], ["O", 0.1505, 0.9001, 0.8754], ["Si", 0.0898, 0.3148, 0.8285], ["O", 0.917, 0.7481, 0.7796], ["O", 0.2191, 0.7079, 0.8791], ["Mg", 0.9922, 0.0114, 0.3314], ["Si", 0.1013, 0.3694, 0.5078], ["O", 0.5027, 0.4116, 0.6666], ["O", 0.0536, 0.6601, 0.7154], ["Si", 0.3362, 0.5607, 0.6269], ["Mg", 0.9059, 0.4118, 0.3163], ["Mg", 0.2742, 0.1987, 0.4345], ["Si", 0.2543, 0.8576, 0.856], ["O", 0.3293, 0.745, 0.3229], ["Mg", 0.9518, 0.713, 0.326], ["O", 0.8483, 0.0314, 0.4053], ["O", 0.9402, 0.2007, 0.8483], ["Mg", 0.3204, 0.2644, 0.6681], ["O", 0.2671, 0.9713, 0.2265], ["O", 0.2821, 0.3073, 0.7384], ["Si", 0.7101, 0.7448, 0.3582], ["Si", 0.2226, 0.9998, 0.2838], ["O", 0.5639, 0.2633, 0.2534], ["O", 0.5983, 0.7699, 0.3358], ["O", 0.3988, 0.3391, 0.3047], ["Mg", 0.4319, 0.78, 0.7044], ["O", 0.8637, 0.9388, 0.8542], ["Si", 0.5989, 0.6462, 0.5759], ["O", 0.4352, 0.6037, 0.4305], ["Mg", 0.2594, 0.4653, 0.7259], ["O", 0.0084, 0.6003, 0.5782], ["O", 0.677, 0.6565, 0.7186], ["Mg", 0.7973, 0.5837, 0.5533], ["O", 0.0818, 0.5614, 0.3155], ["O", 0.085, 0.3518, 0.768], ["O", 0.6866, 0.4535, 0.8003], ["O", 0.1719, 0.0549, 0.7827], ["O", 0.6427, 0.8032, 0.583], ["O", 0.7727, 0.3902, 0.5541], ["O", 0.2543, 0.4622, 0.3291], ["O", 0.7408, 0.2158, 0.4641], ["O", 0.4152, 0.2352, 0.8022], ["Si", 0.9172, 0.4377, 0.5811], ["O", 0.1969, 0.8502, 0.5289], ["O", 0.4354, 0.5614, 0.5802], ["O", 0.1403, 0.1692, 0.3784], ["O", 0.0467, 0.5762, 0.8059], ["O", 0.3591, 0.7699, 0.4795], ["O", 0.944, 0.4868, 0.4572], ["Mg", 0.0817, 0.0762, 0.5377], ["O", 0.517, 0.9519, 0.4093], ["Si", 0.9001, 0.5992, 0.4436], ["Si", 0.4731, 0.2518, 0.3058], ["Mg", 0.2027, 0.2628, 0.3077], ["Si", 0.2952, 0.9785, 0.6506], ["H", 0.7281, 0.2548, 0.255], ["H", 0.8467, 0.0471, 0.209], ["H", 0.2893, 0.9006, 0.2248], ["H", 0.5172, 0.2299, 0.2203], ["H", 0.7478, 0.8069, 0.859], ["H", 0.446, 0.3471, 0.897], ["H", 0.8979, 0.422, 0.9053], ["H", 0.6338, 0.6548, 0.8828]]}, "structure_after_r2scan": {"lattice_angstrom": [[11.424, 0.0, 0.0], [-5.712, 9.894, 0.0], [0.0, 0.0, 25.528]], "sites_fractional": [["W", 0.1321, 0.6876, 0.0603], ["Se", 0.7981, 0.3539, 0.9961], ["Se", 0.7987, 0.3545, 0.1259], ["W", 0.2982, 0.0216, 0.0602], ["Se", 0.9663, 0.6896, 0.9951], ["Se", 0.967, 0.6894, 0.1262], ["W", 0.1329, 0.1878, 0.0603], ["Se", 0.7995, 0.8551, 0.9951], ["Se", 0.8001, 0.8553, 0.1258], ["W", 0.3006, 0.522, 0.0609], ["Se", 0.9663, 0.1885, 0.9949], ["Se", 0.9667, 0.1881, 0.1259], ["W", 0.4672, 0.8547, 0.0597], ["Se", 0.1341, 0.5212, 0.9961], ["Se", 0.1332, 0.5217, 0.1262], ["W", 0.4671, 0.3557, 0.0604], ["Se", 0.1324, 0.0219, 0.9943], ["Se", 0.1327, 0.0221, 0.1259], ["W", 0.6329, 0.6884, 0.0608], ["Se", 0.3001, 0.3552, 0.995], ["Se", 0.2999, 0.3545, 0.1259], ["W", 0.7991, 0.0219, 0.0603], ["Se", 0.4666, 0.6875, 0.9946], ["Se", 0.4668, 0.6891, 0.1261], ["W", 0.6317, 0.1869, 0.0603], ["Se", 0.2992, 0.8551, 0.995], ["Se", 0.3003, 0.8541, 0.1245], ["W", 0.8002, 0.5229, 0.0608], ["Se", 0.4655, 0.1879, 0.9948], ["Se", 0.4651, 0.1876, 0.1253], ["W", 0.9671, 0.856, 0.0605], ["Se", 0.6344, 0.5231, 0.9954], ["Se", 0.6332, 0.5219, 0.1263], ["W", 0.9664, 0.3547, 0.0608], ["Se", 0.6332, 0.0218, 0.9943], ["Se", 0.6316, 0.0209, 0.1256], ["O", 0.6118, 0.2149, 0.8502], ["O", 0.2178, 0.5252, 0.4979], ["Si", 0.8317, 0.0434, 0.8287], ["Mg", 0.0031, 0.2139, 0.3861], ["O", 0.4211, 0.9578, 0.8623], ["O", 0.8775, 0.2994, 0.3788], ["Mg", 0.4209, 0.4712, 0.3638], ["Mg", 0.2055, 0.6828, 0.5412], ["Mg", 0.7245, 0.6363, 0.7918], ["Mg", 0.123, 0.6771, 0.644], ["Si", 0.2637, 0.2134, 0.7896], ["O", 0.7517, 0.7714, 0.4219], ["O", 0.5929, 0.3117, 0.3513], ["Mg", 0.0079, 0.814, 0.7113], ["O", 0.1399, 0.0766, 0.2778], ["O", 0.8473, 0.0418, 0.7659], ["O", 0.62, 0.9086, 0.6999], ["O", 0.8193, 0.264, 0.2627], ["O", 0.5198, 0.0502, 0.7694], ["O", 0.7514, 0.9325, 0.4961], ["O", 0.9614, 0.5176, 0.9009], ["Mg", 0.6643, 0.1828, 0.5362], ["O", 0.2067, 0.2658, 0.8379], ["Si", 0.8844, 0.3314, 0.4408], ["O", 0.2587, 0.6372, 0.6083], ["O", 0.7458, 0.5013, 0.4232], ["O", 0.0054, 0.3676, 0.5554], ["Si", 0.4055, 0.9184, 0.4516], ["Si", 0.227, 0.5841, 0.3362], ["Mg", 0.7085, 0.0883, 0.4005], ["O", 0.4311, 0.3667, 0.4238], ["O", 0.6657, 0.701, 0.8518], ["Si", 0.7759, 0.3487, 0.6811], ["O", 0.1488, 0.2682, 0.531], ["O", 0.3816, 0.9062, 0.6736], ["O", 0.698, 0.6146, 0.6171], ["O", 0.7049, 0.0619, 0.5709], ["Si", 0.3134, 0.0063, 0.5333], ["O", 0.1402, 0.858, 0.6483], ["O", 0.9178, 0.6834, 0.494], ["O", 0.2358, 0.8314, 0.7901], ["O", 0.8364, 0.3358, 0.7366], ["Mg", 0.0207, 0.9047, 0.8292], ["O", 0.9886, 0.9576, 0.4717], ["O", 0.8998, 0.9937, 0.581], ["O", 0.9111, 0.3963, 0.642], ["O", 0.4528, 0.0295, 0.5011], ["Mg", 0.5786, 0.0486, 0.6945], ["O", 0.9563, 0.164, 0.3087], ["O", 0.6451, 0.5972, 0.5231], ["Si", 0.6948, 0.4699, 0.3619], ["Si", 0.5671, 0.3239, 0.8315], ["O", 0.3253, 0.0957, 0.6907], ["Si", 0.8073, 0.1177, 0.284], ["Mg", 0.7545, 0.871, 0.7179], ["O", 0.2702, 0.905, 0.4258], ["O", 0.86, 0.8126, 0.329], ["Si", 0.6486, 0.5369, 0.6767], ["O", 0.0061, 0.7071, 0.4006], ["Mg", 0.5562, 0.5331, 0.4577], ["O", 0.3646, 0.0929, 0.3188], ["O", 0.7728, 0.0114, 0.2363], ["O", 0.922, 0.9091, 0.6791], ["O", 0.95, 0.1563, 0.6624], ["Si", 0.7444, 0.9512, 0.5592], ["Si", 0.0957, 0.5577, 0.8668], ["O", 0.251, 0.0872, 0.5022], ["O", 0.6809, 0.0236, 0.8436], ["O", 0.5349, 0.3953, 0.8811], ["O", 0.13, 0.1192, 0.6184], ["Mg", 0.3414, 0.0367, 0.7614], ["O", 0.1391, 0.4438, 0.8676], ["Si", 0.8414, 0.9231, 0.4495], ["O", 0.6817, 0.054, 0.3236], ["Mg", 0.5198, 0.875, 0.3364], ["Mg", 0.1981, 0.7791, 0.3675], ["Mg", 0.0783, 0.2764, 0.609], ["O", 0.1369, 0.8585, 0.3137], ["O", 0.4228, 0.6154, 0.6797], ["Si", 0.5631, 0.0599, 0.8301], ["Mg", 0.0886, 0.8553, 0.4675], ["Mg", 0.9233, 0.2196, 0.7313], ["O", 0.2147, 0.6046, 0.4023], ["O", 0.2748, 0.6429, 0.7476], ["O", 0.2301, 0.4046, 0.6455], ["O", 0.6324, 0.5715, 0.3556], ["O", 0.0133, 0.3054, 0.4556], ["Si", 0.3189, 0.6236, 0.4494], ["Si", 0.9752, 0.0365, 0.6413], ["O", 0.3581, 0.0497, 0.593], ["O", 0.6496, 0.2186, 0.6591], ["O", 0.7667, 0.4906, 0.6878], ["Mg", 0.875, 0.5194, 0.7656], ["Si", 0.162, 0.6784, 0.7633], ["O", 0.8212, 0.5197, 0.323], ["O", 0.1555, 0.8986, 0.8761], ["Si", 0.093, 0.3122, 0.8296], ["O", 0.9197, 0.742, 0.7805], ["O", 0.2229, 0.705, 0.88], ["Mg", 0.9926, 0.0103, 0.3313], ["Si", 0.1037, 0.3671, 0.5083], ["O", 0.5063, 0.4098, 0.6674], ["O", 0.0583, 0.6583, 0.7163], ["Si", 0.3395, 0.5583, 0.6271], ["Mg", 0.9082, 0.4107, 0.3152], ["Mg", 0.2771, 0.1955, 0.4334], ["Si", 0.2584, 0.8546, 0.857], ["O", 0.3326, 0.7428, 0.3241], ["Mg", 0.9556, 0.7114, 0.324], ["O", 0.8536, 0.0306, 0.4045], ["O", 0.9436, 0.1973, 0.8491], ["Mg", 0.3245, 0.2617, 0.669], ["O", 0.2764, 0.9821, 0.2262], ["O", 0.2853, 0.3043, 0.739], ["Si", 0.7141, 0.7441, 0.3585], ["Si", 0.2255, 0.0005, 0.2837], ["O", 0.563, 0.259, 0.2535], ["O", 0.603, 0.7711, 0.3368], ["O", 0.4013, 0.3387, 0.3046], ["Mg", 0.4364, 0.7785, 0.7043], ["O", 0.8654, 0.9341, 0.8542], ["Si", 0.6007, 0.6429, 0.5758], ["O", 0.4365, 0.6004, 0.4305], ["Mg", 0.2635, 0.463, 0.7267], ["O", 0.0123, 0.5992, 0.5777], ["O", 0.6805, 0.6551, 0.7194], ["Mg", 0.8008, 0.5821, 0.5529], ["O", 0.0842, 0.5617, 0.316], ["O", 0.0889, 0.3498, 0.7691], ["O", 0.6877, 0.449, 0.8001], ["O", 0.1726, 0.0506, 0.7829], ["O", 0.6437, 0.8001, 0.5814], ["O", 0.7758, 0.3886, 0.5542], ["O", 0.2553, 0.4599, 0.3294], ["O", 0.7457, 0.2149, 0.4644], ["O", 0.4166, 0.2303, 0.8027], ["Si", 0.9204, 0.4367, 0.5811], ["O", 0.1996, 0.8486, 0.5291], ["O", 0.4371, 0.5576, 0.58], ["O", 0.1431, 0.1689, 0.3782], ["O", 0.0517, 0.5732, 0.8067], ["O", 0.3612, 0.7676, 0.4795], ["O", 0.9481, 0.4869, 0.4575], ["Mg", 0.0863, 0.0742, 0.5381], ["O", 0.5207, 0.9504, 0.4096], ["Si", 0.9035, 0.5986, 0.443], ["Si", 0.4749, 0.2506, 0.3061], ["Mg", 0.2045, 0.2619, 0.307], ["Si", 0.2981, 0.9757, 0.6509], ["H", 0.7319, 0.2544, 0.2526], ["H", 0.8393, 0.0338, 0.2092], ["H", 0.2963, 0.9103, 0.2219], ["H", 0.5135, 0.2227, 0.2211], ["H", 0.7428, 0.7979, 0.8607], ["H", 0.4463, 0.3437, 0.8964], ["H", 0.8958, 0.4228, 0.9044], ["H", 0.6257, 0.646, 0.8824]]}, "definitions": "The barrier for holes is the channel's valence edge less the insulator's, and that for electrons is the insulator's conduction edge less the channel's. By our own rule, the glass's valence edge passes over one filled level for every 20 anions, which in oxides usually puts it 0.2 to 0.7 eV under the highest, and with nitrogen can put it further. Its conduction edge passes over up to as many empty levels that are spread over fewer than ten atoms.", "run_times": ["r²SCAN and HSE06 on the channel in our DFT code, 2 runs (3 to 12 atoms): 24 to 45 s each on 16 vCPUs (AMD EPYC, Intel Xeon).", "melt, quench and vibrations of the glass with PET-MAD, 6 runs (120 atoms): 3,242 to 4,259 s each on 4 vCPUs (AMD EPYC).", "r²SCAN relaxation of the glass in our DFT code, 6 runs (120 atoms): 161 to 710 s each on 16 vCPUs (Intel Xeon).", "levels of the glass in our DFT code, once with HSE06 and twice with dielectric-dependent PBE0, 6 runs (120 atoms): 285 to 844 s each on 16 vCPUs (AMD EPYC, Intel Xeon).", "melt and quench of the film with PET-MAD, 16 runs (157 atoms): 1,236 to 3,500 s each on 4 vCPUs (AMD EPYC, Intel Xeon).", "relaxation of the sheet on the film with PET-MAD and D3, 16 runs (193 atoms): 312 to 792 s each on 4 vCPUs (AMD EPYC, Intel Xeon).", "r²SCAN+rVV10 relaxation of the stack in our DFT code, 16 runs (193 atoms): 72 to 167 s each on 16 vCPUs (AMD EPYC, Intel Xeon)."]}